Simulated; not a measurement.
{"formula": "Cr3N2", "space_group": "R-3c", "property": "relaxed structure and formation energy", "method": {"name": "r²SCAN", "program": "dft", "known_error": "On magnetic metals in our tests, it missed measured formation enthalpies by 0.08 eV per atom and volumes by 2% on average. Its competing phases and elements may have used any of our builds. Put on one zero, their energies agreed within 0.13 meV per atom in nine of ten, but about one magnetic run in fifty ended in another state."}, "notes": ["A learned potential took the relaxation's first steps, and DFT finished it. No distortion of lower symmetry was looked for, except any that an order of spins or orbitals brings, so the crystal may be unstable against one.", "The hull is built from a list of measured and predicted phases of these elements, in the same method. Most of those were relaxed by a learned potential and then loosely by DFT, which in a few left the potential's cell as it was.", "In our tests the cohesive energies of 22 transition metals missed by 0.4 eV per atom on average, and a compound carries its elements' errors in proportion.", "The states at the Fermi level are averaged over about 0.1 eV.", "The formation energy is relative to antiferromagnetic bcc Cr and N₂ molecules.", "The relaxed crystal is itself among the listed phases, one from the Materials Project.", "r²SCAN can give a metal moments that are too large, or that the real one lacks, and can choose the wrong order.", "r²SCAN puts the magnetic metals Cr, Fe and Co too low in energy beside many of their compounds, so this crystal's energy above the hull may be too high."], "caution": "Some of these results are doubtful; see the notes after them.", "structure": {"cell": {"a": 4.866, "c": 14.393}, "sites": [["Cr", "18e", 0.3239, 0, 0.25], ["N", "12c", 0, 0, 0.1588]], "relaxed_in": "r²SCAN", "before_relaxation": {"source": "a calculated one from the Alexandria database", "space_group": "R-3c", "cell": {"a": 4.718, "c": 14.279}, "sites": [["Cr", "18e", 0.3244, 0, 0.25], ["N", "12c", 0, 0, 0.1591]]}}, "values": {"formation_energy_eV_per_atom": -0.457, "energy_above_hull_meV_per_atom": 233, "cohesive_energy_eV_per_atom": 4.46, "band_gap_eV": 0.0, "states_at_fermi_level_per_eV_per_atom": 0.36, "unenhanced_sommerfeld_coefficient_mJ_per_K2_per_mol_of_atoms": 0.84, "density_g_per_cm3": 6.21, "volume_Å3_per_atom": 9.84, "magnetic_order": "ferrimagnetic", "kind_of_order_is_decided_in_this_method": false, "net_moment_μB_per_formula_unit": 2.12, "dimensions_of_bonding": 3, "is_polar": false, "nearest_neighbours_Å": {"Cr–N": 1.97}, "neighbours": {"Cr": "4 N (2 at 1.97 and 2 at 2.05 Å) and 12 Cr at 2.73 to 2.91 Å", "N": "6 Cr (3 at 1.97 and 3 at 2.05 Å)"}, "lowest_mixture_of_other_formulas": [{"formula": "CrN", "space_group": "Fm-3m", "share_of_atoms": 0.8, "formation_energy_eV_per_atom": -0.862, "structure_is_from": "the Materials Project"}, {"formula": "Cr", "share_of_atoms": 0.2}], "energy_above_that_mixture_meV_per_atom": 233}, "notes_on_the_results": {"notes": ["Through its 4 N, Cr shares edges with 4 Cr, and corners with 12 Cr (Cr–N–Cr 93 to 174°).", "Another structure of this formula, one from the Materials Project in space group I4/mmm, lies 149 meV per atom below the crystal. That structure has a formation energy of −0.607 eV per atom and 10.0 Å³ per atom, and is listed with 5 atoms in its primitive cell. On its own mesh of k-points, that structure's gap is zero in r²SCAN (a full calculation may find another magnetic order, and a gap that differs by about 1 eV).", "The magnetic order is undecided, since the lowest states are too close to rank with confidence.", "A non-collinear magnetic order, of which none was calculated, is likely to be lower.", "In its magnetic order, a distortion strains the crystal by up to 1.7% and shifts atoms by up to 0.04 Å, which is averaged out in the structure that is given. Before that averaging, 2/3 of Cr has 4 N at 1.96 to 2.06 Å and 1/3 has 4 N (2 at 1.99 and 2 at 2.06 Å)."]}, "run_times": {"relaxation_and_ground_state": ["The learned potential PET-OMat, first guess at the structure, which DFT may not use (10 atoms): 11 s on 4 vCPUs (AMD EPYC).", "r²SCAN single point, 26 runs: from 5 s (10 atoms, 432 k-points, light settings) to 1.8 min (20 atoms, 216 k-points, spin-polarised, light settings) on 4 vCPUs, summing to 12 min.", "r²SCAN single point, 8 runs (spin-polarised, light settings): from 7 s (10 atoms, 432 k-points) to 22 s (20 atoms, 216 k-points) on 16 vCPUs, summing to 90 s.", "r²SCAN single point, 2 runs (20 atoms, 200 k-points, spin-polarised, light settings): 4 s each on one H100 GPU.", "r²SCAN relaxation, 2 runs (10 atoms, spin-polarised, 7 steps): 7 s (448 k-points) and 18 s (432 k-points) on 16 vCPUs (AMD EPYC).", "r²SCAN relaxation, 2 runs (spin-polarised): 5 s (20 atoms, 200 k-points, 8 steps) and 5 s (10 atoms, 432 k-points, 9 steps) on one H100 GPU.", "r²SCAN relaxation (10 atoms, 432 k-points, spin-polarised, 7 steps): 25 s on 4 vCPUs (Intel Xeon 6975P-C).", "r²SCAN single point (10 atoms, 432 k-points, spin-polarised, light settings): 42 s on 4 vCPUs (AMD EPYC 9R45).", "r²SCAN single point, 4 runs (spin-polarised, light settings): from 30 s to 1.8 min (both of those: 20 atoms, 216 k-points) on 16 vCPUs (AMD EPYC), summing to 4.6 min.", "r²SCAN single point with band energies (10 atoms, 1,024 k-points, bands at 596 k-points, spin-polarised): 30 s on 16 vCPUs (AMD EPYC).", "Together these used 2.8 vCPU-hours and 17 s of an H100."]}}